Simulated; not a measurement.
{"title": "Selective deposition: the packing of a layer of BuCCH [1-hexyne] on amorphous Al₂O₃ with 7.2 OH per nm²", "series": [{"series": "Selective deposition: a layer of BuCCH [1-hexyne] on each surface", "what_changes": "the surface"}, {"series": "Selective deposition: a layer of each inhibitor on amorphous Al₂O₃ with 7.2 OH per nm²", "what_changes": "the inhibitor"}], "layer": "a layer of C₆H₁₁ from BuCCH, held by C–O bonds, in place of some of the face's H", "equation": "BuCCH + H* → C₆H₁₁*", "notation": "A star marks what is bound to the surface.", "method": {"slab": "The slab was cut from a glass that the learned potential PET-MAD-S 1.6 quenched from the melt, and that r²SCAN+rVV10 relaxed to zero stress. Its lower part is held, and carries three split water molecules. That potential placed the water, and annealed the slab, and r²SCAN+rVV10 then chose among several forms. For this record DFT relaxed all but the 52 held atoms of the slab's 111 (Al₃₆H₁₄O₆₁), in a periodic cell of 10.36 by 10.70 Å at 90° (1.11 nm²) that is 32.5 Å high.", "dft": "Plane-wave PAW DFT in our DFT code, with a cutoff of 540 eV (around which the plane waves fade out), the Γ point alone, Gaussian smearing of 0.01 eV and a dipole correction. Each gas is one molecule in a box, at the same cutoff. Structures were converged on r²SCAN+rVV10's own forces, nearly always to 0.04 eV/Å, and to 0.1 unless a doubt says otherwise, by our optimiser, in which a learned potential only chooses the next point. Each energy is then a single point with a search for lower electronic states, magnetic ones included. The values in HSE06-D3(BJ), optB88-vdW, rev-vdW-DF2 and ωB97M-V are such single points on r²SCAN+rVV10's structures, and not those methods' own minima or saddles. VASP 6.6.1 repeated r²SCAN+rVV10's single points, with its own PAW datasets and a cutoff of 600 eV.", "form": "Its form is the product of a first reaction on the clean face: addition of the face's O–H across its C≡C bond.", "search": "Molecules were added one at a time, from 405 starts in all, which the potential PET-MAD (PET-MAD-S 1.6, learned from r²SCAN without spin), with D3(BJ) added, relaxed and ranked. In that search each took the lowest site that was left, and the earlier ones kept theirs, though DFT may have preferred other sites at each coverage. The best were also annealed from 450 K with a second learned potential. At each listed coverage DFT took a few steps from the best few of each search, and relaxed the lowest. A lower packing may exist."}, "known_errors": ["This method's transition states missed our check against measurements: r²SCAN+rVV10 put 18 of 19, mostly of small molecules on silicon and metals, lower against the gas than experiments do, and was off by 0.38 eV on average (76% of their mean size, or 3.7 decades in a rate at 250 °C), and rev-vdW-DF2 by 0.30 eV (59%). A second check judged r²SCAN+rVV10's mean errors by pass marks that we fixed beforehand. Its measurements are mostly of small molecules, and its desorptions mostly of weakly bound ones, near 200 K. The 55 free-energy barriers to desorption from metals were 22% off, mostly too high, which passes, but is no better than guessing one value for all (rev-vdW-DF2 was 30% off, mostly too low, and misses). Without Au and Ag r²SCAN+rVV10's error is 32%, which would miss. The 31 on bare oxides and graphite were 18% off, which passes (rev-vdW-DF2 was 29% off, and misses). The 20 prefactors of desorption were 1.5 decades off, mostly too high, which only just passes, but is no better than guessing one value for all. The 16 free-energy barriers to a first reaction on metals were 26% off, mostly too low, which misses (rev-vdW-DF2 was 26% off, mostly too low, and misses). The 14 free-energy barriers to a layer's decomposition on metals were 51% off, mostly too high, which misses, and is no better than guessing one value for all (rev-vdW-DF2 was 50% off, and misses). The worst was four times too high, in a perfect layer that left its fragments no free site, and 3 more layers gave no value. The 10 chances that a precursor reacts at a collision were 4.2 decades off, too high in 8, which misses, and is no better than guessing one value for all (rev-vdW-DF2 was 4.0 decades off, too high in 8, and misses). About half of those references are our estimates from the dose that saturates a face, whereas the calculation is for its best site. The 12 chances that H₂ or CH₄ reacts at a collision with a metal were 1.6 decades off, too high in 12, which passes (rev-vdW-DF2 was 1.0 decades off, too high in 10, and passes). The 43 full layers' densities were 27% off, which misses. On metals the outcome was right for 42 of 43 molecules that react on heating, and 18 of 27 that leave whole, which misses. Another 5 of its slowest cases hadn't ended. No rate was checked for a precursor of Mo, Ru or Hf, on a native oxide, or for any precursor on a layer.", "Of 30 random early layers that were searched again, twice as hard and from another seed, 28 (nine on conductors) were compared in r²SCAN+rVV10, as the other two had since been given another form. The full layer's count changed in 10 (36%), by one molecule in seven and by two in three, so its density is rough. At the same coverage the mean energy of adding moved by 0.05 eV on average (4% of its mean size), either way. The first molecule's moved by over 0.1 eV in five, and by 0.69 eV (32%) at most.", "This is one patch of 1.1 nm² of one glass, whose sites differ from each other and from other patches'.", "Every molecule takes one form, that of the first on the clean face, and counts only if it lies about as close to the face as that. Later reactions, such as further bonds to the face or cross-links, are left out, as are the barriers to adding each molecule. The cell holds a whole number of molecules, so the density comes in steps of 0.90 per nm². A real layer has disorder and gaps that so small a cell can't show.", "Energies are electronic ones, extrapolated to no smearing, with no zero-point, thermal or entropy terms and no spin–orbit coupling. They hold for this slab and coverage, and the slab's size wasn't varied for this case.", "These are calculated steps on ideal slabs, and no forecast of whether or where a film grows, even where the methods agree. A rule that we built on such steps called 22 of 50 published cases of selective deposition rightly (44%), where always saying “no selectivity” gets 25.", "The Al₂O₃ slab isn't in its lowest form. The values here count from the slab as it was prepared, unless they say otherwise."], "coverages": {"about": "An energy of adding is the equation's, for each molecule that was added since the row before, and is negative where that is favourable. Heights are those of each molecule's top atom above the clean face's four highest heavy atoms. The hidden share and the widest opening (a circle's diameter) are of the molecules' van der Waals spheres, seen from straight above. The spacing is the mean distance to the nearest molecule's foot. Charges are Bader's, for each molecule's largest fragment. All but the energies are r²SCAN+rVV10's.", "in_order": [{"molecules": 0, "per_nm2": 0.0, "protons_on_the_face": {"O–H": 8}, "dipole_e_Å": -0.24, "levels_from_the_vacuum_eV": {"highest_filled": -6.72, "lowest_empty": -2.13}}, {"molecules": 1, "per_nm2": 0.9, "energy_of_adding_eV": {"r²SCAN+rVV10": -2.13, "rev-vdW-DF2": -1.99, "optB88-vdW": -2.14, "HSE06-D3(BJ)": -2.22, "ωB97M-V": -2.01, "r²SCAN+rVV10 in VASP": -2.15}, "bonds_to_the_face": {"C–O": {"for_each_molecule": 1.0, "mean_Å": 1.34}}, "heights_Å": [2.5], "spacing_Å": 10.4, "hidden_share": 0.34, "widest_opening_Å": 6.0, "charge_e": 0.58, "protons_on_the_face": {"O–H": 7}, "dipole_e_Å": -0.3, "levels_from_the_vacuum_eV": {"highest_filled": -5.68, "lowest_empty": -2.21}}, {"molecules": 2, "per_nm2": 1.8, "bonds_to_the_face": {"C–O": {"for_each_molecule": 1.0, "mean_Å": 1.34}}, "heights_Å": [3.3, 3.4], "spacing_Å": 5.4, "hidden_share": 0.66, "widest_opening_Å": 3.8, "charge_e": 0.58, "protons_on_the_face": {"O–H": 6}, "dipole_e_Å": -0.4, "levels_from_the_vacuum_eV": {"highest_filled": -5.08, "lowest_empty": -2.36}}, {"molecules": 3, "per_nm2": 2.7, "bonds_to_the_face": {"C–O": {"for_each_molecule": 1.0, "mean_Å": 1.34}}, "heights_Å": [2.4, 5.3, 5.9], "spacing_Å": 4.9, "hidden_share": 0.78, "widest_opening_Å": 3.0, "charge_e": 0.59, "protons_on_the_face": {"O–H": 5}, "dipole_e_Å": -0.4, "levels_from_the_vacuum_eV": {"highest_filled": -5.03, "lowest_empty": -2.36}}, {"molecules": 4, "per_nm2": 3.6, "is": "the full layer", "bonds_to_the_face": {"C–O": {"for_each_molecule": 1.0, "mean_Å": 1.36}}, "heights_Å": [4.6, 5.4, 5.5, 5.9], "spacing_Å": 4.3, "hidden_share": 0.91, "widest_opening_Å": 1.6, "charge_e": 0.59, "protons_on_the_face": {"O–H": 4}, "dipole_e_Å": -0.31, "levels_from_the_vacuum_eV": {"highest_filled": -4.96, "lowest_empty": -2.23}}, {"molecules": 5, "per_nm2": 4.5, "is": "one more than the full layer", "bonds_to_the_face": {"C–O": {"for_each_molecule": 1.0, "mean_Å": 1.36}, "C–Al": {"for_each_molecule": 0.2, "mean_Å": 2.5}}, "heights_Å": [5.3, 5.5, 5.7, 6.3, 6.6], "spacing_Å": 3.9, "hidden_share": 0.97, "widest_opening_Å": 0.8, "charge_e": 0.59, "protons_on_the_face": {"O–H": 3}, "dipole_e_Å": -0.23, "levels_from_the_vacuum_eV": {"highest_filled": -5.05, "lowest_empty": -2.09}}]}, "full_layer": {"criterion": "By our own criterion the layer is full once further molecules would each gain over 0.5 eV less than the first, on average. That is the least limit that we use.", "molecules": 4, "per_nm2": 3.6, "count_by_each_method_among_the_listed_coverages": {"r²SCAN+rVV10": 4, "rev-vdW-DF2": 4, "optB88-vdW": 4, "HSE06-D3(BJ)": 4, "ωB97M-V": 4}}, "values": [{"quantity": "the energy of adding the first molecule", "eV": {"r²SCAN+rVV10": -2.13, "rev-vdW-DF2": -1.99, "optB88-vdW": -2.14, "HSE06-D3(BJ)": -2.22, "ωB97M-V": -2.01, "r²SCAN+rVV10 in VASP": -2.15}, "agreement": "The slab's 5 methods with dispersion agree on the sign, and span 0.23 eV, or 11% of r²SCAN+rVV10's value."}, {"quantity": "the mean energy of adding a molecule, up to the full layer", "eV": {"r²SCAN+rVV10": -1.94, "rev-vdW-DF2": -1.84, "optB88-vdW": -2.01, "HSE06-D3(BJ)": -2.03, "ωB97M-V": -1.86, "r²SCAN+rVV10 in VASP": -1.96}, "agreement": "The slab's 5 methods with dispersion agree on the sign, and span 0.19 eV, or 10% of r²SCAN+rVV10's value."}], "structure": {"about": "The full layer as r²SCAN+rVV10 relaxed it, in Å, without the hydrogens on carbon. The vacuum lies along +z.", "cell_in_the_plane": [[10.36, 0.0], [-0.07, 10.7]], "molecules": ["C 3.87 10.30 17.85; C 3.90 8.99 17.53; C 4.98 8.07 18.03; C 4.45 7.01 19.00; C 5.56 6.12 19.54; C 5.04 5.10 20.55", "C 10.94 4.73 17.78; C 11.03 3.40 17.89; C 12.03 2.73 18.77; C 11.39 1.97 19.93; C 12.41 1.24 20.80; C 11.77 0.54 21.99", "C 10.65 9.91 17.55; C 9.49 9.26 17.70; C 9.21 8.29 18.81; C 10.41 7.88 19.64; C 10.07 6.80 20.65; C 11.30 6.34 21.43", "C 6.13 2.87 17.72; C 7.01 1.88 17.70; C 7.41 1.01 18.85; C 6.93 1.48 20.21; C 7.31 0.52 21.34; C 6.47 -0.75 21.36"], "atoms_of_the_face_that_they_are_bonded_to": "O 7.68 1.56 16.51; O 8.44 9.39 16.83; O 10.21 2.53 17.26; O 2.99 8.42 16.75"}, "notes_on_the_results": {"doubts": ["By r²SCAN+rVV10 this form wouldn't be taken up in 100 s at 100 Pa and then stay for a second, between 100 and 300 °C, so the layer may not form."]}, "run_times": ["search for a layer's packing with the learned potential PET-MAD and D3(BJ), 6 runs (128 to 213 atoms): 503 to 1,012 s each on 32 vCPUs (AMD EPYC, Intel Xeon).", "r²SCAN+rVV10 relaxation in our DFT code, with the learned potential PET-MAD choosing the steps, 3 runs (111 to 159 atoms): 16 to 227 s each on 16 vCPUs (AMD EPYC, Intel Xeon).", "r²SCAN+rVV10 single point in our DFT code, with a search for lower electronic states, 8 runs (111 to 191 atoms): 47 to 158 s each on 16 vCPUs (AMD EPYC, Intel Xeon).", "anneals by molecular dynamics, and relaxations with a learned potential, and not DFT, 5 runs (127 to 191 atoms): 138 to 207 s each on one shared H100.", "r²SCAN+rVV10 start of a relaxation in our DFT code, with the learned potential PET-MAD choosing the steps, 25 runs (127 to 191 atoms): 36 to 196 s each on 16 vCPUs (AMD EPYC, Intel Xeon).", "r²SCAN+rVV10 relaxation of a molecule in our DFT code, with the learned potential PET-MAD choosing the steps (16 atoms): 28 s on 8 vCPUs (Intel Xeon).", "r²SCAN+rVV10 single point of a molecule in our DFT code, with a search for lower electronic states (16 atoms): 41 s on 8 vCPUs (AMD EPYC).", "search for a layer's weakest molecule with the learned potential PET-MAD and D3(BJ) (179 atoms): 166 s on 16 vCPUs (AMD EPYC).", "rev-vdW-DF2 single point in our DFT code, with a search for lower electronic states, 6 runs (111 to 191 atoms): 28 to 158 s each on 16 vCPUs (AMD EPYC, Intel Xeon).", "optB88-vdW single point in our DFT code, with a search for lower electronic states, 6 runs (111 to 191 atoms): 30 to 138 s each on 16 vCPUs (AMD EPYC, Intel Xeon).", "HSE06-D3(BJ) single point in our DFT code, with a search for lower electronic states (111 atoms): 18 s on one H200.", "ωB97M-V single point in our DFT code, with a search for lower electronic states (111 atoms): 29 s on one H200.", "HSE06-D3(BJ) single point in our DFT code, with a search for lower electronic states, 5 runs (127 to 191 atoms): 137 to 235 s each on 16 vCPUs (AMD EPYC, Intel Xeon).", "ωB97M-V single point in our DFT code, with a search for lower electronic states, 5 runs (127 to 191 atoms): 405 to 1,258 s each on 16 vCPUs (AMD EPYC, Intel Xeon).", "rev-vdW-DF2 single point of a molecule in our DFT code, with a search for lower electronic states (16 atoms): 27 s on 8 vCPUs (AMD EPYC).", "optB88-vdW single point of a molecule in our DFT code, with a search for lower electronic states (16 atoms): 31 s on 8 vCPUs (AMD EPYC).", "HSE06-D3(BJ) single point of a molecule in our DFT code, with a search for lower electronic states (16 atoms): 44 s on 8 vCPUs (AMD EPYC).", "ωB97M-V single point of a molecule in our DFT code, with a search for lower electronic states (16 atoms): 104 s on 8 vCPUs (AMD EPYC)."]}